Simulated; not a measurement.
{"formula": "SrMgO2", "space_group": "Pnma", "property": "surface energy and band edges", "of": {"face": "(1 0 1)", "termination": "Mg, with O at 0.62 Å beneath it as cut"}, "method": {"name": "r²SCAN on a slab, with HSE06 for the band edges that are marked so", "program": "dft", "known_error": "In our tests on ten faces, ionisation energies were on average 0.4 eV off in HSE06 and 0.8 in r²SCAN, and up to 1.1 and 1.7 too low (MgO), and seven faces' affinities 0.3 and 0.4 eV off on average, and up to 0.9 and 1.2; the surface energy is untested."}, "notes": ["The band edges are the crystal's own, and leave out the face's states in the gap.", "The cut breaks 9.4 Sr–O (2.58 Å) and 4.7 Mg–O (1.96 Å) bonds per nm², for the two new faces together.", "The slab is bare and stoichiometric. A learned potential (PET-OMat) chose its cut and starting positions, from which r²SCAN relaxed it, with its middle held. A reconstruction may have been missed.", "The remaining notes are on the crystal's structure and ground state.", "The gap in r²SCAN is typically 20 to 30% too narrow, by our tests."], "caution": "Some of these results are doubtful; see the notes after them.", "structure": {"cell": {"a": 5.828, "b": 3.35, "c": 11.313}, "sites": [["Sr", "4c", 0.1723, 0.25, 0.1309], ["Mg", "4c", 0.3152, 0.25, 0.8685], ["O", "4c", 0.0712, 0.25, 0.7435], ["O", "4c", 0.25, 0.25, 0.4585]], "relaxed_in": "r²SCAN", "starting_structure": "a calculated one from the Open Quantum Materials Database", "slab": {"atoms": 48, "thickness_A": 15.5, "surface_cell": {"a": 3.35, "b": 12.73, "gamma": 90.0}}}, "values": {"surface_energy_J_per_m2": 1.04, "ionisation_energy_eV": 4.33, "electron_affinity_eV": -0.05, "ionisation_energy_hse06_eV": 4.97, "electron_affinity_hse06_eV": -0.27, "gap_at_face_eV": 2.95, "filled_surface_states_above_valence_top_eV": 0.37, "empty_surface_states_below_conduction_bottom_eV": 1.06, "tensile_surface_stress_averaged_over_directions_N_per_m": -0.1, "outer_atoms_move_out_from_slab_middle_A": {"Mg": -0.19}}, "ground_state": {"method": "r²SCAN", "program": "dft", "energy_above_hull_meV_per_atom": 104, "magnetic_order": "none"}, "notes_on_the_results": {"notes": ["The lowest of the face's empty states lies only 1.01 eV under the vacuum level, and so may reach well outside the face.", "The surface stress isn't converged with thickness: a thinner slab gives -0.8 N/m.", "The remaining notes are on the crystal's structure and ground state.", "Started from a learned potential's guess instead, DFT relaxes the crystal into another form, with space group Pnma and 13.22 Å³ per atom, which is 17 meV per atom lower, and which the energy above the hull doesn't count."]}, "run_times": {"this_property": ["The learned potential PET-OMat, first guess at the structure, which DFT may not use (16 atoms): 10 s on 4 vCPUs (AMD EPYC).", "The learned potential PET-OMat, screening and relaxations of candidate slabs, 3 runs (at most 128 atoms): from 33 s (1 face) to 8.6 min (13 faces) on 16 vCPUs (AMD EPYC), summing to 11 min.", "r²SCAN relaxation in a fixed cell, 2 runs (32 atoms, 10 k-points, cell with vacuum): 24 s (6 steps) and 25 s (5 steps) on 16 vCPUs.", "r²SCAN single point, 4 runs: from 5 s (16 atoms, 60 k-points) to 93 s (32 atoms, 12 k-points, cell with vacuum) on 4 vCPUs, summing to 2.3 min.", "r²SCAN relaxation in a fixed cell, 4 runs (cell with vacuum): from 8 s (16 atoms, 15 k-points, 5 steps) to 31 s (48 atoms, 10 k-points, 6 steps) on 16 vCPUs (AMD EPYC), summing to 73 s.", "r²SCAN single point, 3 runs (cell with vacuum): from 12 s (32 atoms, 24 k-points) to 21 s (48 atoms, 12 k-points) on 16 vCPUs (AMD EPYC), summing to 52 s.", "r²SCAN single point, 5 runs: from 9 s (16 atoms, 12 k-points, cell with vacuum) to 34 s (32 atoms, 8 k-points, cell with vacuum) on 4 vCPUs (AMD EPYC), summing to 92 s.", "r²SCAN single point with band energies, 3 runs (cell with vacuum): from 25 s (32 atoms, 24 k-points, bands at 37 k-points) to 61 s (48 atoms, 12 k-points, bands at 23 k-points) on 16 vCPUs (AMD EPYC), summing to 2.1 min.", "r²SCAN single point with band energies (16 atoms, 30 k-points, bands at 1 k-point): 8 s on 4 vCPUs (AMD EPYC).", "HSE06 single point, 4 runs: from 11 s (16 atoms, 30 k-points) to 53 s (32 atoms, 8 k-points, cell with vacuum) on 16 vCPUs (AMD EPYC), summing to 1.9 min.", "Together these used 4.9 vCPU-hours.", "These runs were for 3 cuts of its faces together."]}}